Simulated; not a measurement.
{"formula": "Eu2GeSe4", "space_group": "P2_1/m", "property": "electric field gradients and quadrupole couplings", "method": {"name": "r²SCAN+rVV10", "program": "dft", "known_error": "In our tests on 74 crystals, none a known magnet or with a U, 83 quadrupole couplings lay typically 10% from the measured ones, but small ones can be far off, and in four salts with nearly degenerate d orbitals Fe's Mössbauer splittings were mostly 1.6 to 3 times too large."}, "notes": ["The gradients are for atoms at rest. Vzz is the tensor's principal value of largest size. A coupling is the size of eQVzz/h, for the isotope's tabulated quadrupole moment Q (Stone, IAEA, INDC(NDS)-0833, 2021). A site's number counts its element's sites in the structure's order.", "Spin–orbit coupling is left out, which can move the gradients at and beside Eu. In our tests it moved some heavy elements' by next to nothing, and Bi's in Bi₂Se₃ by over half.", "We haven't compared a gradient at Eu with measurement, so the known error doesn't cover it.", "The gradients are those of the magnetic state, whose order, uneven filling of the orbitals or slight distortion can give a site a gradient or an asymmetry that the structure's symmetry forbids. Where it makes a site's atoms differ, the largest is given. An NQR line leaves out the hyperfine field of that order, which would split it.", "The remaining notes are on the crystal's structure and ground state.", "A real form can lie above another if it is made at high pressure or temperature. DFT can also misrank two forms, as r²SCAN puts rutile above anatase, and hcp Co above bcc.", "r²SCAN can make the volume of a compound of divalent Eu 5% too small.", "r²SCAN puts europium's filled 4f states too high, so the real gap may be much wider than r²SCAN's.", "r²SCAN+rVV10 can choose the wrong magnetic order, or give one to a crystal that really has none."], "caution": "The crystal's structure or ground state is in some doubt; see the notes after the results.", "values": {"sites": {"Eu1": {"Vzz_1e21_V_per_m2": -8.49, "asymmetry": 0.71, "Vzz_axis": "at 35° to its shortest bond (to Se)", "isotope": "151Eu", "quadrupole_coupling_size_MHz": 185, "highest_NQR_line_MHz": 51.4}, "Eu2": {"Vzz_1e21_V_per_m2": -6.24, "asymmetry": 0.29, "Vzz_axis": "at 37° to its shortest bond (to Se)", "isotope": "151Eu", "quadrupole_coupling_size_MHz": 136, "highest_NQR_line_MHz": 40.2}, "Ge": {"Vzz_1e21_V_per_m2": 1.42, "asymmetry": 0.21, "isotope": "73Ge", "quadrupole_coupling_size_MHz": 6.74, "highest_NQR_line_MHz": 1.12}, "Se1": {"Vzz_1e21_V_per_m2": 31.8, "asymmetry": 0.1}, "Se2": {"Vzz_1e21_V_per_m2": 32.4, "asymmetry": 0.01}, "Se3": {"Vzz_1e21_V_per_m2": 29.8, "asymmetry": 0.03}}}, "structure": {"cell": {"a": 6.919, "b": 6.901, "c": 8.288, "beta": 107.63}, "sites": [["Eu", "2e", 0.2335, 0.25, 0.0602], ["Eu", "2e", 0.2479, 0.25, 0.5605], ["Ge", "2e", 0.7678, 0.25, 0.1937], ["Se", "2e", 0.5845, 0.25, 0.3921], ["Se", "2e", 0.5859, 0.25, 0.9029], ["Se", "4f", -0.0001, 0.5088, 0.2538]], "relaxed_in": "r²SCAN+rVV10", "starting_structure": "a calculated one from the Materials Project"}, "ground_state": {"method": "r²SCAN+rVV10", "program": "dft", "energy_above_hull_meV_per_atom": 34, "magnetic_order": "ferromagnetic", "kind_of_order_is_decided_in_this_method": false}, "notes_on_the_results": {"notes": ["The remaining notes are on the crystal's structure and ground state.", "Another structure of this formula, one built by analogy with a form of Sr₂GeSe₄, in space group Ama2, lies 21 meV per atom below the crystal.", "The magnetic order is undecided, since the lowest states are too close to rank with confidence."]}, "run_times": {"this_property": ["r²SCAN+rVV10 single point with electric field gradients (14 atoms, 96 k-points, spin-polarised): 55 s on 16 vCPUs (AMD EPYC)."]}}